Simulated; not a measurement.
{"formula": "CsMnMo2O8", "space_group": "C2/m", "property": "electric field gradients and quadrupole couplings", "method": {"name": "r²SCAN+U (U = 1.7 eV on Mn and 2.7 eV on Mo)", "program": "dft", "known_error": "In our tests on 74 crystals, none a known magnet or with a U, 83 quadrupole couplings lay typically 10% from the measured ones, but small ones can be far off, and in four salts with nearly degenerate d orbitals Fe's Mössbauer splittings were mostly 1.6 to 3 times too large."}, "notes": ["The gradients are for atoms at rest. Vzz is the tensor's principal value of largest size. A coupling is the size of eQVzz/h, for the isotope's tabulated quadrupole moment Q (Stone, IAEA, INDC(NDS)-0833, 2021). A site's number counts its element's sites in the structure's order.", "The gradients are those of the magnetic state, whose order, uneven filling of the orbitals or slight distortion can give a site a gradient or an asymmetry that the structure's symmetry forbids. Where it makes a site's atoms differ, the largest is given. An NQR line leaves out the hyperfine field of that order, which would split it.", "The remaining notes are on the crystal's structure and ground state.", "In our tests on oxides, the gap in r²SCAN with a U missed measured ones by 0.5 eV on average, and was about as often too wide as too narrow.", "r²SCAN+U can choose the wrong magnetic order, or give one to a crystal that really has none."], "caution": "The crystal's structure or ground state is in some doubt; see the notes after the results.", "structure": {"cell": {"a": 9.614, "b": 5.667, "c": 8.423, "beta": 91.5}, "sites": [["Cs", "2a", 0, 0, 0], ["Mn", "2c", 0, 0, 0.5], ["Mo", "4i", 0.3668, 0, 0.6887], ["O", "4i", 0.2198, 0, 0.5646], ["O", "4i", 0.3202, 0, 0.8853], ["O", "8j", 0.0297, 0.2387, 0.3423]], "relaxed_in": "r²SCAN+U (U = 1.7 eV on Mn and 2.7 eV on Mo)", "starting_structure": "a calculated one from the Open Quantum Materials Database"}, "values": {"sites": {"Cs": {"Vzz_1e21_V_per_m2": -5.34, "asymmetry": 0.54, "isotope": "133Cs", "quadrupole_coupling_size_MHz": 0.442, "highest_NQR_line_MHz": 0.092}, "Mn": {"Vzz_1e21_V_per_m2": -4.58, "asymmetry": 0.08, "Vzz_axis": "at 86° to its shortest bond (to O)", "isotope": "55Mn", "quadrupole_coupling_size_MHz": 36.6, "highest_NQR_line_MHz": 11.0}, "Mo": {"Vzz_1e21_V_per_m2": 1.02, "asymmetry": 0.15, "isotope": "95Mo", "quadrupole_coupling_size_MHz": 0.544, "highest_NQR_line_MHz": 0.162}, "O1": {"Vzz_1e21_V_per_m2": -2.47, "asymmetry": 0.74, "isotope": "17O", "quadrupole_coupling_size_MHz": 1.53, "highest_NQR_line_MHz": 0.422}, "O2": {"Vzz_1e21_V_per_m2": -1.41, "asymmetry": 0.58, "isotope": "17O", "quadrupole_coupling_size_MHz": 0.873, "highest_NQR_line_MHz": 0.247}, "O3": {"Vzz_1e21_V_per_m2": 5.39, "asymmetry": 0.19, "isotope": "17O", "quadrupole_coupling_size_MHz": 3.33, "highest_NQR_line_MHz": 0.993}}}, "ground_state": {"method": "r²SCAN+U", "program": "dft", "energy_above_hull_meV_per_atom": 4, "magnetic_order": "antiferromagnetic"}, "notes_on_the_results": {"notes": ["By Löwdin's projections, Mn's d orbitals hold 4.95 electrons, and dxy + dx²−y² − (dxz + dyz)/2 − dz² is −0.43, with z along the axis of Vzz. These counts move charge from anions to cations, so they compare only between sites with like neighbours, and to about 0.03 electron. A positive imbalance makes Vzz more positive, but uneven p orbitals, which aren't counted, often outweigh it.", "The remaining notes are on the crystal's structure and ground state.", "The electrons with a U may settle in several states, and this is the lowest that a search found in this cell."]}, "run_times": {"this_property": ["r²SCAN+U single point with electric field gradients (24 atoms, 90 k-points, spin-polarised): 78 s on 16 vCPUs (Intel Xeon).", "r²SCAN+U single point (24 atoms, 90 k-points, spin-polarised): 33 s on 16 vCPUs (AMD EPYC).", "Together these used 30 vCPU-minutes."]}}